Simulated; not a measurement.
{"formula": "TiSi2", "space_group": "Fddd", "property": "dilute substitutional solute", "of": {"solute": "Cr"}, "method": {"name": "r²SCAN supercell, relaxed in a fixed cell and corrected for its strain", "program": "dft", "known_error": "In pure non-magnetic metals, plain r²SCAN missed 22 measured heats of solution by 0.13 eV on average and up to 0.5, 32 changes of volume by 0.6 Å³ and up to 3.8, with transition metals' the worst, and 18 bindings with a vacancy by 0.07 eV and up to 0.2, and all three heats at saturation were 0.3 to 0.7 eV too high; no compound was checked."}, "notes": ["One atom of Cr took the place of one of Ti or Si in a supercell of 48 atoms that repeats every 9.5 Å, and the atoms were relaxed in the fixed cell. Each of two unlike sites was calculated.", "No site between the atoms was calculated. Each relaxation kept its starting symmetry, so a lower form with less would have been missed. Zero-point motion and the entropy of vibrations are left out.", "The remaining notes are on the crystal's structure and ground state.", "A real form can lie above another if it is made at high pressure or temperature. DFT can also misrank two forms, as r²SCAN puts rutile above anatase, and hcp Co above bcc."], "structure": {"origin_choice": 2, "cell": {"a": 4.777, "b": 8.229, "c": 8.523}, "sites": [["Ti", "8a", 0.125, 0.125, 0.125], ["Si", "16f", 0.125, 0.4624, 0.125]], "relaxed_in": "r²SCAN", "starting_structure": "a measured one from the Crystallography Open Database"}, "values": {"replaces": "Ti", "heat_of_solution_from_its_element_eV": -0.29, "chemical_potential_of_the_replaced_atom_for_that_heat_from_its_element_eV": -1.59, "heat_of_solution_at_saturation_eV": 0.51, "change_of_volume_Å3_per_solute_atom": -7.0, "solute_moment_μB": 1.0}, "ground_state": {"method": "r²SCAN", "program": "dft", "energy_above_hull_meV_per_atom": 23, "magnetic_order": "none"}, "notes_on_the_results": {"notes": ["Its heat of solution on Ti is −0.29 eV, counted from antiferromagnetic bcc Cr (space group Im-3m), so dissolving it gives off heat. That is for the growth of the host that favours the solute most, with a chemical potential, counted from the element at 0 K, of −1.59 eV for Ti, in equilibrium with elemental Si. It would be 1.83 eV on Si, in the growth that favours each. At saturation the heat on Ti is 0.51 eV, with chemical potentials, counted from the elements at 0 K, of −0.80 eV for Cr and −1.59 eV for Ti, in equilibrium with solid CrSi₂ from the Materials Project. The higher that is, the less dissolves. r²SCAN puts the magnetic metal Cr too low in energy beside many of its compounds, so a heat that is counted from it may be some tenths of an eV too high, above all where the solute loses its moment.", "Relaxing moves the nearest atoms: 10 Si by 0.03 Å inwards on average. By the cell's stress and the host's bulk modulus, each atom of Cr would shrink the crystal by 7.0 Å³, or 50% of a mean atom's volume. For the fixed cell's strain, 0.02 eV has been taken off its energy there. The Cr has a moment of 0.99 μB. A real solute's may fluctuate or be screened, which this calculation can't show, and its size and heat depend on it.", "The remaining notes are on the crystal's structure and ground state.", "The crystal lies 23 meV per atom above another structure of this formula, one from the Materials Project in space group Cmcm."]}, "run_times": {"this_property": ["Choice of a supercell: 3 s on 16 vCPUs (Intel Xeon).", "r²SCAN single point, 3 runs (6 atoms, 12×12×12 k-mesh): 8 to 13 s each on 4 vCPUs, summing to 33 s.", "r²SCAN single point, 5 runs (48 atoms, spin-polarised): from 34 s (3×3×3 k-mesh) to 3.5 min (6×6×6 k-mesh) on 16 vCPUs (AMD EPYC), summing to 10 min.", "r²SCAN relaxation in a fixed cell, 6 runs (48 atoms, 3×3×3 k-mesh): from 19 s (4 steps) to 1.8 min (spin-polarised, 7 steps) on 16 vCPUs (AMD EPYC), summing to 4.2 min.", "Together these used 3.9 vCPU-hours.", "Its runs, timed or not, include those on the perfect crystal, but not any shared ones behind its elements' energies and its competing phases."]}}